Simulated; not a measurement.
{"formula": "Rb2Mg3Br8", "space_group": "C2/m", "property": "refractive index and optical absorption", "method": {"name": "r²SCAN+rVV10 by independent particles, moved to HSE06's gap, without excitons, local fields, phonons or spin–orbit coupling", "program": "dft", "known_error": "In our tests on 54 crystals with direct gaps over 1.2 eV, it missed the refractive index measured below the gap by 3% on average, while Abbe numbers were about a quarter too high, and absorption near the edge was often only half the measured."}, "notes": ["The onsets rest on HSE06's gap, which is too narrow in such halides, and leave out excitons, which lower a real edge and so take back part of that error. In our tests on five, that gap lay from 1.5 eV under the measured edge of absorption to 0.3 above it.", "The remaining notes are on the crystal's structure and ground state.", "The gap of a halide in r²SCAN+rVV10 is typically 25 to 35% too narrow, by our tests."], "caution": "Some of these results are doubtful; see the notes after them.", "structure": {"cell": {"a": 16.316, "b": 7.903, "c": 6.853, "beta": 107.03}, "sites": [["Rb", "4i", 0.2598, 0, 0.8306], ["Mg", "2a", 0, 0, 0], ["Mg", "4h", 0, 0.2608, 0.5], ["Br", "4i", 0.0954, 0, 0.3964], ["Br", "4i", 0.3962, 0, 0.5538], ["Br", "8j", 0.0925, 0.2362, 0.8896]], "relaxed_in": "r²SCAN+rVV10", "starting_structure": "a calculated one from the Alexandria database"}, "values": {"refractive_index_at_long_wavelengths": 1.71, "electronic_permittivity": 2.93, "refractive_index_at_589_nm": 1.74, "birefringence_at_long_wavelengths": 0.004, "birefringence_at_589_nm": 0.004, "abbe_number": 38, "onset_of_direct_absorption_at_1_per_μm_eV": 5.23, "onset_above_band_gap_eV": 0.1, "onset_of_direct_absorption_at_10_per_μm_eV": 6.38, "direct_absorption_at_589_nm_per_μm": 0, "efficiency_of_an_ideal_solar_cell_0.5_μm_thick_by_direct_absorption_percent": 0.0}, "ground_state": {"method": "r²SCAN+rVV10", "program": "dft", "energy_above_hull_meV_per_atom": 37, "magnetic_order": "none"}, "notes_on_the_results": {"notes": ["Every transition is moved up by 0.59 eV, which makes the least direct gap 5.18 eV, as in HSE06. The band gap in HSE06 is 5.13 eV, and without phonons nothing is absorbed between the two.", "The transition across r²SCAN+rVV10's least direct gap, at Γ, is allowed: its Kane energy 2|p|²/m is 1.70 eV, as a mean over polarisations. Another strong transition lies only 0.03 eV higher, and isn't counted.", "Some polarisation reaches 1 per μm at 5.20 eV, and at 5.57 eV all of them do, a spread of 0.36 eV. The first polarisation lies along b and the last nearly perpendicular to the bc plane, 90° apart.", "Up to 12 eV, the mean ε₂, smoothed by 0.1 eV, has a peak of 5.6 at 9.3 eV.", "Spin–orbit coupling, which is left out, narrows the band gap by 0.08 eV, and may move the onsets by as much."]}, "run_times": {"this_property": ["HSE06 single point with band energies (13 atoms, 16 k-points, bands at 4 k-points): 17 s on 16 vCPUs (AMD EPYC).", "r²SCAN+rVV10 single point with independent-particle optics (13 atoms, 48 k-points, 125 bands, k·p interpolation between the k-points): 54 s on 4 vCPUs (AMD EPYC).", "r²SCAN+rVV10 single point with independent-particle optics (13 atoms, 48 k-points, 1 k-point for the optics, 40 empty bands): 29 s on 4 vCPUs (AMD EPYC).", "Together these used 10 vCPU-minutes."]}}